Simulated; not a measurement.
{"material": "amorphous Al₆₇Si₃₃ oxide", "family": "silicate glasses and oxynitrides", "design": {"base": "Al", "second": "Si", "second_percent": 33, "third": null, "third_percent": 0, "fourth": null, "fourth_percent": 0, "nitrogen": 0}, "nominal_atomic_percent": {"Al": 25.14, "O": 62.48, "Si": 12.38}, "method": "One cell of this glass, which learned potentials quenched from the melt and DFT then relaxed. One cell's values scatter about the glass's. Springs kept the hot anions from pairing. So fast a quench leaves more disorder than a real glass has, and the composition may really crystallise or unmix. VASP then calculated the cells in r²SCAN+rVV10 at one k-point, without spin. A cell counts as relaxed if no force is over 0.15 eV/Å. A learned potential proposes how the ions follow a strain or a field, and directions in which it slides are pinned. That can leave one cell's modulus a fifth too high. The moduli are Voigt's averages, an upper bound. Neighbours are counted within 1.32 times the cation's usual distance to its three nearest anions, and their means are over the cations. The mean bond length averages each kind of bond's median. The formation energy is from the elements' crystals and molecules, whose runs had their own cutoff and k-meshes, with no correction. The electrons' responses are plain r²SCAN's. The spectrum is of independent electrons on a finer mesh, with the empty bands raised by HSE06's shift. Tauc's line is fitted where α is 30,000 to 200,000 per cm, and no gap is given where it ends well below the cells' lowest transitions. The index is at 633 nm, from ε∞ in a finite field, with that spectrum's dispersion.", "check_against_measurements": {"summary": "Against measurements on dense films and bulk glasses of oxides and oxynitrides, this method's mean error, and its root-mean-square error in a change, were: density 1% low and 5% (45 cases); Young's modulus 18% low and 21% (29 cases); index 1% high and 3% (34 cases); dielectric constant κ 3% low and 37% (76 cases); Tauc gap 13% low and 23% (31 cases, and 1 with no value). Over amorphous materials of all sorts, they were 1% high and 2% for 50 bond lengths, and 1% high and 13% for 53 coordination numbers. No formation energy or thermal conductivity was compared.", "properties": {"density": {"bar": "met", "least_change_taken_as_resolved": "12%"}, "Young's modulus": {"bar": "missed, with an error in a change of 21% (23% among films), against a bar of 11% and 64% for predicting no change", "least_change_taken_as_resolved": "26%"}, "refractive index": {"bar": "missed, with an error in a change of 4.1% among films, against a bar of 3.5% and 19% for predicting no change", "least_change_taken_as_resolved": "7%"}, "dielectric constant κ": {"bar": "missed, with an error in a change of 37% (45% among films), against a bar of 15% and 90% for predicting no change", "least_change_taken_as_resolved": "45%"}, "Tauc gap": {"bar": "missed, with an error in a change of 23%, against a bar of 9% and 39% for predicting no change", "least_change_taken_as_resolved": "26%"}, "mean bond length": {"bar": "missed, with an error in a change of 2.7% among films, against a bar of 2% and 22% for predicting no change", "least_change_taken_as_resolved": "4%"}, "mean coordination number": {"bar": "missed, with an error in a change of 13% (15% among films), against a bar of 10% and 69% for predicting no change", "least_change_taken_as_resolved": "17%"}}}, "atoms_in_the_cell": {"Al": 26, "O": 65, "Si": 13}, "density_g_per_cm3": 2.815, "youngs_modulus_gpa": 113.376, "mean_coordination": 4.308, "mean_bond_length_angstrom": 1.75, "formation_energy_ev_per_atom": -3.112, "static_dielectric_constant": 6.648, "refractive_index": 1.598, "tauc_gap_ev": 6.045, "bulk_modulus_gpa": 74.515, "shear_modulus_gpa": 45.481, "electronic_dielectric_constant": 2.52, "hse06_gap_between_levels_at_gamma_ev": 5.703, "failures": [], "structure_from_the_learned_potential": {"cubic_cell_side_angstrom": 10.763, "positions_angstrom": {"Al": [[9.356, 6.958, 5.907], [10.423, 4.922, 7.272], [10.159, 9.034, 0.354], [3.479, 7.992, 3.372], [4.079, 2.421, 4.203], [3.594, 5.498, 10.293], [10.407, 3.055, 10.005], [4.555, 0.855, 1.644], [0.953, 2.839, 5.209], [2.811, 2.876, 0.057], [5.111, 3.932, 1.641], [1.94, 0.74, 6.922], [2.219, 8.314, 10.188], [8.569, 1.203, 0.423], [2.097, 6.622, 7.636], [7.552, 9.43, 4.901], [9.061, 2.429, 3.236], [0.708, 6.158, 0.701], [10.336, 7.686, 8.777], [9.441, 4.55, 1.289], [8.639, 3.51, 5.976], [7.376, 5.191, 3.376], [9.717, 0.697, 5.632], [8.869, 10.174, 2.612], [6.621, 6.386, 0.797], [6.212, 7.86, 6.517]], "O": [[9.601, 4.376, 8.864], [6.133, 3.478, 0.338], [5.824, 7.915, 8.176], [7.002, 1.126, 10.44], [7.606, 2.921, 7.185], [0.697, 1.044, 5.626], [2.799, 6.385, 6.091], [8.182, 6.696, 3.258], [2.312, 6.626, 0.189], [8.593, 4.066, 2.808], [8.924, 5.268, 6.162], [9.933, 9.39, 9.257], [8.396, 1.147, 2.342], [6.083, 5.327, 2.177], [1.463, 4.486, 4.87], [10.317, 7.344, 4.532], [0.196, 4.559, 0.263], [10.424, 6.007, 2.148], [2.325, 2.559, 6.997], [3.599, 6.474, 8.671], [0.687, 0.224, 2.606], [8.718, 6.864, 8.756], [3.061, 6.294, 3.513], [10.433, 3.353, 6.427], [1.421, 7.923, 8.652], [9.838, 8.582, 2.222], [0.996, 0.201, 8.245], [0.066, 2.583, 3.417], [5.568, 2.48, 8.704], [4.956, 8.04, 2.461], [4.806, 0.993, 4.839], [3.425, 10.636, 6.725], [6.773, 4.323, 4.769], [1.392, 4.915, 7.931], [9.296, 0.159, 7.209], [8.769, 2.098, 4.929], [3.08, 0.1, 2.031], [1.36, 2.724, 9.501], [8.197, 5.515, 0.25], [5.211, 6.403, 10.433], [4.123, 4.269, 4.758], [10.546, 7.374, 10.586], [4.8, 2.452, 2.591], [5.596, 6.534, 5.556], [3.899, 8.721, 9.954], [1.244, 9.521, 0.41], [5.297, 4.303, 6.986], [9.769, 1.322, 9.61], [6.977, 4.842, 8.827], [1.994, 8.508, 2.592], [7.275, 9.33, 3.161], [9.109, 10.319, 0.804], [10.665, 6.773, 7.169], [5.951, 9.556, 5.797], [3.712, 9.195, 4.604], [3.564, 4.338, 0.914], [3.369, 3.945, 9.3], [1.75, 2.309, 1.31], [9.064, 10.265, 4.5], [6.99, 8.066, 0.897], [5.74, 10.43, 1.514], [7.93, 8.034, 5.972], [4.281, 1.696, 0.059], [9.256, 2.887, 0.605], [2.36, 2.134, 3.975]], "Si": [[4.406, 10.315, 5.486], [5.826, 2.153, 10.248], [2.708, 5.451, 4.794], [6.154, 8.962, 1.961], [1.317, 1.76, 2.73], [9.724, 7.185, 3.066], [2.158, 3.509, 8.291], [1.786, 9.932, 1.952], [5.477, 4.944, 5.542], [8.378, 5.428, 9.34], [4.737, 7.545, 9.255], [10.184, 0.118, 8.554], [6.405, 3.605, 7.934]]}}, "structure_relaxed_by_dft": {"cubic_cell_side_angstrom": 10.751, "positions_angstrom": {"Al": [[9.352, 6.946, 5.902], [10.412, 4.909, 7.269], [10.148, 9.025, 0.359], [3.481, 7.973, 3.365], [4.075, 2.427, 4.206], [3.59, 5.491, 10.281], [10.407, 3.053, 10.003], [4.54, 0.858, 1.656], [0.954, 2.835, 5.21], [2.803, 2.87, 0.054], [5.102, 3.928, 1.639], [1.944, 0.733, 6.909], [2.223, 8.312, 10.176], [8.562, 1.21, 0.428], [2.077, 6.618, 7.621], [7.552, 9.42, 4.892], [9.043, 2.435, 3.227], [0.715, 6.153, 0.707], [10.321, 7.679, 8.774], [9.436, 4.55, 1.291], [8.629, 3.497, 5.973], [7.363, 5.19, 3.379], [9.71, 0.697, 5.622], [8.862, 10.173, 2.608], [6.612, 6.385, 0.801], [6.214, 7.857, 6.506]], "O": [[9.588, 4.368, 8.857], [6.123, 3.455, 0.343], [5.828, 7.889, 8.163], [7.006, 1.117, 10.412], [7.58, 2.916, 7.169], [0.701, 1.041, 5.618], [2.792, 6.384, 6.079], [8.173, 6.693, 3.261], [2.314, 6.626, 0.192], [8.584, 4.074, 2.806], [8.921, 5.255, 6.149], [9.92, 9.384, 9.249], [8.368, 1.152, 2.34], [6.078, 5.318, 2.17], [1.449, 4.482, 4.863], [10.32, 7.339, 4.534], [0.203, 4.558, 0.257], [10.418, 6.001, 2.149], [2.325, 2.554, 6.972], [3.585, 6.47, 8.661], [0.673, 0.221, 2.612], [8.706, 6.855, 8.741], [3.071, 6.276, 3.498], [10.422, 3.338, 6.429], [1.416, 7.916, 8.648], [9.829, 8.578, 2.221], [1.004, 0.2, 8.238], [0.058, 2.583, 3.418], [5.541, 2.473, 8.694], [4.955, 8.017, 2.446], [4.806, 0.996, 4.83], [3.431, 10.62, 6.721], [6.756, 4.316, 4.765], [1.392, 4.91, 7.914], [9.288, 0.167, 7.201], [8.76, 2.095, 4.921], [3.065, 0.107, 2.045], [1.361, 2.724, 9.481], [8.184, 5.508, 0.254], [5.207, 6.393, 10.422], [4.107, 4.263, 4.76], [10.534, 7.365, 10.579], [4.786, 2.451, 2.589], [5.588, 6.54, 5.538], [3.902, 8.719, 9.941], [1.244, 9.509, 0.416], [5.276, 4.311, 6.984], [9.769, 1.329, 9.604], [6.96, 4.831, 8.825], [1.987, 8.491, 2.603], [7.272, 9.318, 3.154], [9.112, 10.321, 0.804], [10.658, 6.758, 7.168], [5.959, 9.552, 5.791], [3.732, 9.174, 4.594], [3.559, 4.327, 0.908], [3.371, 3.942, 9.287], [1.727, 2.311, 1.3], [9.061, 10.255, 4.492], [6.994, 8.062, 0.886], [5.728, 10.424, 1.52], [7.931, 8.024, 5.961], [4.266, 1.682, 0.063], [9.254, 2.885, 0.617], [2.356, 2.139, 3.97]], "Si": [[4.416, 10.303, 5.479], [5.813, 2.13, 10.234], [2.699, 5.444, 4.784], [6.152, 8.952, 1.954], [1.31, 1.761, 2.727], [9.718, 7.181, 3.067], [2.166, 3.506, 8.271], [1.777, 9.916, 1.961], [5.461, 4.947, 5.538], [8.364, 5.419, 9.332], [4.735, 7.535, 9.242], [10.177, 0.122, 8.548], [6.381, 3.599, 7.926]]}}, "run_times": ["melt and quench on the learned potential PET-MAD-S 1.6, 4 runs (96 to 101 atoms): 2,805 to 3,543 s each on 4 vCPUs (Intel Xeon).", "r²SCAN+rVV10 relaxation in VASP, 6 runs (96 to 104 atoms): 166 to 323 s each on 16 vCPUs (AMD EPYC, Intel Xeon).", "r²SCAN response to a field in VASP, 4 runs (96 to 104 atoms): 669 to 957 s each on 16 vCPUs (AMD EPYC, Intel Xeon).", "r²SCAN+rVV10 force constants in VASP, 4 runs (96 to 104 atoms): 346 to 507 s each on 16 vCPUs (AMD EPYC).", "r²SCAN+rVV10 elastic constants in VASP, 6 runs (96 to 104 atoms): 519 to 802 s each on 16 vCPUs (AMD EPYC, Intel Xeon).", "HSE06 levels in VASP, 4 runs (96 to 104 atoms): 107 to 150 s each on 16 vCPUs (AMD EPYC, Intel Xeon).", "r²SCAN optical spectrum in VASP, 4 runs (96 to 104 atoms): 304 to 625 s each on 16 vCPUs (AMD EPYC, Intel Xeon).", "r²SCAN response to a field in VASP (again, by damped steps, as the Born charges had missed their sum rule) (101 atoms): 939 s on 16 vCPUs (Intel Xeon).", "melt and quench on the learned potential PET-MAD-S 1.6 (with VASP's single points, to correct its pressure), 2 runs (104 atoms): 7,001 to 7,084 s each on 4 vCPUs (AMD EPYC)."]}